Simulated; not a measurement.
{"formula": "Tm3Pt4", "space_group": "R-3", "property": "plasma frequency and Fermi velocity", "method": {"name": "r²SCAN", "program": "Our DFT code and BoltzTraP2 26.3.1", "known_error": "In our tests on 28 metals, its plasma frequencies missed the measured ones by 13% in the median and were mostly too high, most of all in the magnets Fe and FeSn, at 1.7 and 2.6 times the measured."}, "notes": ["BoltzTraP2 interpolated the bands from 442 irreducible k-points. The sums over the Fermi surface are at 300 K, without spin–orbit coupling. The plasma frequency is Drude's, unscreened. All electrons are taken to have one mean free path λ, which isn't calculated. Correlations that make electrons heavier are left out.", "The remaining notes are on the crystal's structure and ground state.", "Tm is calculated as trivalent, with its 4f electrons held in the core, so their moment and levels are left out. Its PAW file is pslibrary's, regenerated with an added f projector that was set by agreement with VASP.", "The ground state's values with spin–orbit coupling are our DFT code's without it, plus the changes that VASP finds in r²SCAN, since our DFT code can't add it with our PAW files that hold 4f electrons in the core."], "values": {"plasma_frequency_eV": 3.09, "rms_fermi_velocity_1e5_m_per_s": 4.66, "resistivity_times_mean_free_path_1e-16_ohm_m2": 26.0, "lowest_plasma_frequency_eV": 3.01, "highest_plasma_frequency_eV": 3.24, "resistivity_times_mean_free_path_along_best_axis_1e-16_ohm_m2": 23.3, "resistivity_times_mean_free_path_along_worst_axis_1e-16_ohm_m2": 27.6}, "structure": {"cell": {"a": 12.943, "c": 5.647}, "sites": [["Tm", "18f", 0.0416, 0.2103, 0.237], ["Pt", "3a", 0, 0, 0], ["Pt", "3b", 0, 0, 0.5], ["Pt", "18f", 0.052, 0.2703, 0.7198]], "relaxed_in": "r²SCAN", "starting_structure": "a calculated one from the Materials Project"}, "ground_state": {"method": "r²SCAN", "program": "our DFT code", "energy_above_hull_meV_per_atom": 0, "magnetic_order_without_4f_moments": "none"}, "notes_on_the_results": {"notes": ["The plasma frequency is 3.01 eV in the ab plane and 3.24 along c, with a root mean square of 3.09. On their own k-mesh, these sums have 0.33 states per eV and atom at the Fermi level.", "The resistivity times λ is 27.6 × 10⁻¹⁶ Ω m² in the ab plane and 23.3 along c, with a harmonic mean of 26.0."]}, "run_times": {"this_property": ["Our DFT code, r²SCAN single point with band energies, 5 runs (14 atoms, 175 k-points): from 19 s (bands at 62 k-points) to 34 s (bands at 442 k-points) on 16 vCPUs (AMD EPYC), summing to 2.2 min.", "BoltzTraP2, band interpolation and Boltzmann transport, 3 runs (14 atoms, 6 bands): from 3 s (62 irreducible k-points) to 4 s (442 irreducible k-points) on 4 vCPUs (Intel Xeon), summing to 10 s.", "Together these used 36 vCPU-minutes."]}}